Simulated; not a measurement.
{"formula": "Ca3BiSb", "space_group": "Pmmn", "property": "electronic permittivity and Born charges", "method": {"name": "HSE06 perturbation theory, with the ions held, on the structure from r²SCAN+rVV10", "program": "dft", "known_error": "In our tests of HSE06 on 19 crystals without moments, the electronic permittivity was typically 2% from the measured one, and at worst 35% too low."}, "notes": ["The indices and the reflectance, at normal incidence, hold well below the gap and above the vibrations, and the polarisability is by Clausius and Mossotti's relation. A single permittivity is a mean over directions, and the single index and the reflectance follow from the mean electronic permittivity. The principal indices are listed lowest first, and the birefringence is their spread.", "Tensors have x along a and y in the plane of a and b, and a Born tensor is that of the atom at its site's listed position, with a row for each direction of the field. An element's sites are numbered in the structure's order.", "The values leave out spin–orbit coupling.", "The remaining notes are on the crystal's structure and ground state.", "Without spin–orbit coupling, the gap in r²SCAN+rVV10 of a compound of Pb, Bi or Po can be far wider than the real one, as it is in PbTe and Bi₂Te₃.", "With spin–orbit coupling a gap in r²SCAN+rVV10 is usually too narrow, so it needn't be nearer the real one than the gap without."], "caution": "Some of these results are doubtful; see the notes after them.", "structure": {"origin_choice": 2, "cell": {"a": 4.706, "b": 7.545, "c": 9.397}, "sites": [["Ca", "2a", 0.25, 0.25, 0.0648], ["Ca", "4e", 0.25, 0.0154, 0.6735], ["Bi", "2b", 0.25, 0.75, 0.1477], ["Sb", "2a", 0.25, 0.25, 0.3949]], "relaxed_in": "r²SCAN+rVV10", "starting_structure": "a calculated one from the Alexandria database"}, "values": {"electronic_permittivity": 9.38, "refractive_index": 3.06, "principal_refractive_indices": [2.989, 3.08, 3.116], "birefringence": 0.126, "reflectance_below_the_gap": 0.258, "electronic_polarisability_Å3_per_formula_unit": 29.3, "electronic_permittivity_tensor": [[8.94, 0, 0], [0, 9.71, 0], [0, 0, 9.49]], "born_charges_e": [{"site": "Ca1", "mean": 1.79, "tensor": [[1.33, 0, 0], [0, 2.3, 0], [0, 0, 1.72]]}, {"site": "Ca2", "mean": 2.24, "tensor": [[2.47, 0, 0], [0, 1.98, 0.3], [0, 0.2, 2.26]]}, {"site": "Bi", "mean": -3.03, "tensor": [[-3.42, 0, 0], [0, -2.97, 0], [0, 0, -2.69]]}, {"site": "Sb", "mean": -3.24, "tensor": [[-2.85, 0, 0], [0, -3.3, 0], [0, 0, -3.55]]}]}, "ground_state": {"method": "r²SCAN+rVV10", "program": "dft", "energy_above_hull_meV_per_atom": 23, "magnetic_order": "none"}, "notes_on_the_results": {"notes": ["Where the gap without exact exchange is narrow or closed, as it is here, HSE06's electronic permittivity can be far off.", "The structure's stability wasn't tested in HSE06. In r²SCAN+rVV10 a vibration at Γ is imaginary, at 36i cm⁻¹."]}, "run_times": {"this_property": ["HSE06 single point (10 atoms, 45 k-points): 35 s on 16 vCPUs (AMD EPYC).", "HSE06 DFPT permittivity and Born charges with their ground state (10 atoms, 45 k-points, 360-point k-mesh for the field's response in a reduced basis, 896-point k-mesh for the sum of the electric susceptibility, 12-point k-mesh for the exact exchange in that response): 30 min on 32 vCPUs (AMD EPYC).", "Together these used 16 vCPU-hours."]}}